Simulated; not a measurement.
{"formula": "La3ZnAl3", "space_group": "C2/m", "property": "orbital make-up of the electronic states", "method": {"name": "r²SCAN, with Löwdin's projections of the states", "program": "our DFT code", "known_error": "In our tests on 61 crystals, our DFT code and VASP agreed within 0.05 eV on a centre and 1 point on a share nine times in ten, but another choice of orbitals often changes a share by 10 to 60% of itself, and typically moves a centre by 0.1 eV, or by 0.3 for an early metal's d and 0.7 for a metal's p."}, "notes": ["Our DFT code projects the states on free atoms' orbitals, made orthogonal by Löwdin's method, and our own script averages over energy, so counts and shares are approximate.", "A shell's centre is the mean energy of the middle 80% of its filled states, over all its element's atoms, and its marks are the means around their 10% and 90% points. Its count includes its share of the bonds, so a formally empty shell has one too.", "In our tests against measurement (in arXiv:1505.05245 and arXiv:2007.11150), r²SCAN put the d states of Zn and Cd 1.6 to 3.2 eV too high.", "Energies are from the Fermi level, and states are counted down to −12 eV, or −17 for La 5d, Zn 3d and Al 3p. A shell may have gaps between its marks, so its centre is a mean and needn't be a level. Weight in a distant band can pull a mark far out, and the centre too.", "Densities of states are of both spins, and are converged to about 5%, except beside narrow peaks and in dips. Those at the Fermi level are averaged over about 0.1 eV, so beside a steep edge they take in its tail.", "The rest of the states lies in shells that aren't named, such as most elements' outer s, or in no orbital, as between the atoms. Most metals' empty p shells aren't projected on, so their neighbours' counts and shares take in part of that weight.", "The d shell of La is wide enough to take in part of the neighbours' states, so its weight in the filled states and at the Fermi level can be too high.", "The f shell of La is empty in the free atom, so its count is mixed in from other states, and its weight in the filled states and at the Fermi level depends much on the projection."], "caution": "The crystal's structure or ground state is in some doubt; see the notes after the results.", "values": {"filled_shells": {"La 5d": {"electrons_per_atom": 2.2, "centre_eV": -1.5, "lower_mark_eV": -4.8, "upper_mark_eV": -0.3}, "La 4f": {"electrons_per_atom": 0.1, "centre_eV": -0.99, "lower_mark_eV": -3.4, "upper_mark_eV": -0.2}, "Zn 3d": {"electrons_per_atom": 9.9, "centre_eV": -7.16, "lower_mark_eV": -7.3, "upper_mark_eV": -7.1}, "Al 3p": {"electrons_per_atom": 2.3, "centre_eV": -1.6, "lower_mark_eV": -4.8, "upper_mark_eV": -0.3}}, "states_at_the_fermi_level_per_eV_per_atom": 0.6, "mean_states_per_eV_per_atom_in_ranges_from_the_fermi_level": {"−1.5 to 0 eV": 0.89, "−0.3 to 0 eV": 0.75, "0 to 0.3 eV": 0.67, "0 to 1.5 eV": 0.73}, "shares_at_the_fermi_level_percent": {"La 5d": 55, "Al 3p": 29, "La 4f": 5, "the rest": 10}, "states_at_the_fermi_level_per_eV_per_atom_of_its_element": {"La 5d": 0.77, "La 4f": 0.073, "Zn 3d": 0.01, "Al 3p": 0.41}}, "structure": {"cell": {"a": 11.202, "b": 4.718, "c": 15.455, "beta": 113.55}, "sites": [["La", "4i", 0.0384, 0, 0.2806], ["La", "4i", 0.1781, 0, 0.5863], ["La", "4i", 0.3347, 0, 0.8863], ["Zn", "4i", 0.3599, 0, 0.1039], ["Al", "4i", 0.0893, 0, 0.9586], ["Al", "4i", 0.3258, 0, 0.2622], ["Al", "4i", 0.4653, 0, 0.5721]], "relaxed_in": "r²SCAN", "starting_structure": "a calculated one from the Alexandria database"}, "ground_state": {"method": "r²SCAN", "program": "our DFT code", "energy_above_hull_meV_per_atom": 41, "magnetic_order": "ferromagnetic", "kind_of_order_is_decided_in_this_method": false}, "notes_on_the_results": {"notes": ["Within 1.5 eV of the Fermi level the density of states, per eV and atom and averaged over about 0.1 eV, is highest (1.14) at −0.45 eV. Within 1.5 eV of the Fermi level it is lowest (0.59) at +0.05 eV.", "The remaining notes are on the crystal's structure and ground state.", "The magnetic order is undecided, since a rougher run with opposed spins, which are slight within the atomic spheres, ended near or below parallel spins and wasn't followed up. DFT often gives a metal weak moments that the real one lacks, so this one's may not be real."]}, "run_times": {"this_property": ["Our DFT code, r²SCAN single point with density of states (14 atoms, 8×8×8 k-mesh, 15×15×15 k-mesh for the density of states, spin-polarised): 7.6 min on 16 vCPUs (AMD EPYC)."]}}